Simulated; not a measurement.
{"formula": "SrPdPt2O6", "space_group": "Cmmm", "property": "relaxed structure and formation energy", "method": {"name": "r²SCAN", "program": "our DFT code", "known_error": "On oxides and halides in our tests, it missed measured formation enthalpies by 0.07 eV per atom and volumes by 1% on average. Its competing phases and elements may have used any of our builds. Put on one zero, their energies agreed within 0.13 meV per atom in nine of ten, but about one magnetic run in fifty ended in another state."}, "notes": ["A learned potential took the relaxation's first steps, and DFT finished it. No distortion of lower symmetry was looked for, except any that an order of spins or orbitals brings, so the crystal may be unstable against one.", "The values with spin–orbit coupling rest on a further run, with no atom moved. All the others leave it out. In our tests on six compounds, our DFT code and VASP differed by 0.01 eV per atom on average in the coupling's effect on the formation energy.", "The hull is built from a list of measured and predicted phases of these elements, in the same method. Most of those were relaxed by a learned potential and then loosely by DFT, which in a few left the potential's cell as it was.", "In our tests the cohesive energies of 22 transition metals missed by 0.4 eV per atom on average, and a compound carries its elements' errors in proportion.", "A label such as O1 counts that element's sites, in the structure's order.", "The formation energy is relative to fcc Sr (ferromagnetic in r²SCAN, unlike the real metal; the moments lower that metal by about 8 meV per Sr atom), fcc Pd (ferromagnetic in r²SCAN, unlike the real metal; the moments lower that metal by about 10 meV per Pd atom), fcc Pt and O₂ molecules.", "Our list of phases has no other structure of this formula, so none was compared."], "caution": "Some of these results are doubtful; see the notes after them.", "structure": {"cell": {"a": 7.347, "b": 10.41, "c": 3.219}, "sites": [["Sr", "2a", 0, 0, 0], ["Pd", "2b", 0.5, 0, 0], ["Pt", "4f", 0.25, 0.25, 0.5], ["O", "4j", 0, 0.1731, 0.5], ["O", "8p", 0.202, 0.3676, 0]], "relaxed_in": "r²SCAN", "before_relaxation": {"source": "a guess, made by putting other elements into another crystal's structure, and relaxing or resizing it with learned potentials", "space_group": "Cmmm", "cell": {"a": 7.282, "b": 10.464, "c": 3.224}, "sites": [["Sr", "2a", 0, 0, 0], ["Pd", "2b", 0.5, 0, 0], ["Pt", "4f", 0.25, 0.25, 0.5], ["O", "4j", 0, 0.1729, 0.5], ["O", "8p", 0.2021, 0.3672, 0]]}}, "values": {"formation_energy_eV_per_atom": -1.183, "energy_above_hull_meV_per_atom": 1, "cohesive_energy_eV_per_atom": 4.61, "band_gap_eV": 0.31, "gap_is_direct": false, "least_direct_gap_eV": 0.38, "density_g_per_cm3": 9.18, "volume_Å3_per_atom": 12.31, "magnetic_order": "none", "formation_energy_with_spin_orbit_eV_per_atom": -1.202, "band_gap_with_spin_orbit_eV": 0.39, "least_direct_gap_with_spin_orbit_eV": 0.42, "dimensions_of_bonding": 3, "is_polar": false, "nearest_neighbours_Å": {"Pt–O": 2.0, "Pd–O": 2.03, "Sr–O": 2.42}, "neighbours": {"Sr": "8 O (4 at 2.42 and 4 at 2.59 Å)", "Pd": "4 O at 2.03 Å [PdO₄ square, angles 86 to 94°]", "Pt": "6 O (2 at 2.00 and 4 at 2.05 Å) [PtO₆ octahedron, angles 77 to 103°]", "O1": "2 Pt at 2.00 Å (133° apart) and 2 Sr at 2.42 Å", "O2": "1 Pd at 2.03 Å, 2 Pt at 2.05 Å and 1 Sr at 2.59 Å"}, "shortest_distances_of_other_pairs_Å": {"Sr–Sr": 3.22, "Pd–Pd": 3.22, "Pt–Pt": 3.22, "Sr–Pt": 3.57, "Pd–Pt": 3.57, "Sr–Pd": 3.67}, "lowest_mixture_of_other_formulas": [{"formula": "Sr2Pt3O8", "space_group": "C2/m", "share_of_atoms": 0.433, "formation_energy_eV_per_atom": -1.494, "structure_is_from": "Alexandria"}, {"formula": "PtO2", "space_group": "Pnnm", "share_of_atoms": 0.3, "formation_energy_eV_per_atom": -0.625, "structure_is_from": "the Materials Project"}, {"formula": "SrPd3O4", "space_group": "Pm-3n", "share_of_atoms": 0.267, "formation_energy_eV_per_atom": -1.309, "structure_is_from": "the Materials Project"}], "energy_above_that_mixture_meV_per_atom": 1}, "notes_on_the_results": {"notes": ["With a gap as narrow as this crystal's, r²SCAN can put the wrong valley lowest, as it does in Ge.", "Through its 8 O, Sr shares edges with 2 Sr, 2 Pd and 8 Pt. Through its 4 O, Pd shares edges with 2 Sr, and corners with 8 Pt. Through its 6 O, Pt shares edges with 4 Sr and 2 Pt, and corners with 4 Pd and 2 Pt (Pt–O–Pt 133°).", "The relaxed crystal is itself among the listed phases, one built by analogy with a form of MgPdPt₂O₆.", "No moments survive from a start with parallel spins.", "The band gap is indirect, from the zone-boundary point k = (0, 0, 0.5) to the zone-boundary point k = (0, 1, 0.5). The least direct gap lies at the zone-boundary point k = (0, 1, 0.5). Here k is in the reciprocal axes of the conventional cell.", "Spin–orbit coupling changes the gap by at most a third, and on average narrows the direct gaps by under a third of the least one, so the bands are taken not to be inverted by it.", "In r²SCAN, a gap as narrow as this crystal's is often half the real one, or less."]}, "run_times": {"relaxation_and_ground_state": ["The learned potential PET-MAD, first guess at the structure, which DFT may not use (10 atoms): 21 s on 4 vCPUs (AMD EPYC).", "Our DFT code, r²SCAN single point, 6 runs (10 atoms): from 7 s (96 k-points, light settings) to 15 s (320 k-points) on 4 vCPUs (AMD EPYC), summing to 61 s.", "Our DFT code, r²SCAN relaxation (10 atoms, 144 k-points, 6 steps): 16 s on 4 vCPUs (AMD EPYC).", "Our DFT code, r²SCAN single point with band energies (10 atoms, 168 k-points, bands at 184 k-points): 7 s on 16 vCPUs (AMD EPYC).", "Our DFT code, r²SCAN single point with band energies, 2 runs (10 atoms, 168 k-points): 9 s (bands at 32 k-points) and 11 s (bands at 7 k-points) on 4 vCPUs (AMD EPYC).", "Our DFT code, r²SCAN+SOC single point with band energies, 2 runs (10 atoms, 96 k-points): 7 s (bands at 11 k-points) and 10 s (with a search for the band edges over many further k-points) on 16 vCPUs (AMD EPYC).", "Together these used 14 vCPU-minutes."]}}